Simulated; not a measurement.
{"formula": "SrMg2ZnGe", "space_group": "I4mm", "property": "plasma frequency and Fermi velocity", "method": {"name": "r²SCAN", "program": "The DFT code and BoltzTraP2 26.3.1", "known_error": "In our tests on 28 metals, its plasma frequencies missed the measured ones by 13% in the median and were mostly too high, most of all in the magnets Fe and FeSn, at 1.7 and 2.6 times the measured."}, "notes": ["BoltzTraP2 interpolated the bands from 161 irreducible k-points. The sums over the Fermi surface are at 300 K, without spin–orbit coupling. The plasma frequency is Drude's, unscreened. All electrons are taken to have one mean free path λ, which isn't calculated. Correlations that make electrons heavier are left out."], "values": {"plasma_frequency_eV": 4.19, "rms_fermi_velocity_1e5_m_per_s": 7.14, "resistivity_times_mean_free_path_1e-16_ohm_m2": 20.7, "lowest_plasma_frequency_eV": 3.78, "highest_plasma_frequency_eV": 4.39, "resistivity_times_mean_free_path_along_best_axis_1e-16_ohm_m2": 19.5, "resistivity_times_mean_free_path_along_worst_axis_1e-16_ohm_m2": 23.5}, "structure": {"cell": {"a": 4.439, "c": 11.889}, "sites": [["Sr", "2a", 0, 0, 0], ["Mg", "4b", 0, 0.5, 0.2411], ["Zn", "2a", 0, 0, 0.39], ["Ge", "2a", 0, 0, 0.6012]], "relaxed_in": "r²SCAN", "starting_structure": "a calculated one from the Open Quantum Materials Database"}, "ground_state": {"method": "r²SCAN", "program": "dft", "energy_above_hull_meV_per_atom": 30, "magnetic_order": "none"}, "notes_on_the_results": {"notes": ["The plasma frequency is 4.39 eV in the ab plane and 3.78 along c, with a root mean square of 4.19. On their own k-mesh, these sums have 0.31 states per eV and atom at the Fermi level.", "The resistivity times λ is 19.5 × 10⁻¹⁶ Ω m² in the ab plane and 23.5 along c, with a harmonic mean of 20.7."]}, "run_times": {"this_property": ["r²SCAN single point with band energies, 3 runs (5 atoms, 400 k-points): from 12 s (bands at 87 k-points) to 27 s (bands at 320 k-points) on 4 vCPUs (AMD EPYC), summing to 58 s.", "BoltzTraP2, band interpolation and Boltzmann transport, 2 runs (5 atoms, 3 bands): 8 s (87 irreducible k-points) and 8 s (161 irreducible k-points) on 4 vCPUs (AMD EPYC).", "Together these used 4.9 vCPU-minutes."]}}